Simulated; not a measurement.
{"formula": "ZrFe2", "space_group": "Fd-3m", "property": "the elastic constants, and the bulk, shear and Young's moduli", "method": {"name": "small strains, starting from the crystal as relaxed in LAK", "program": "VASP 6.6.1", "run_in": "LAK", "as_run": ["VASP strained the relaxed crystal, in LAK."], "in_general": "The cell is strained slightly along each independent direction, its atoms are relaxed, and the elastic constants are read from the stresses, in the ground state's own method and magnetic order. The moduli are Hill's means for a dense polycrystal at 0 K. They say how a perfect crystal gives at first, and nothing of when it yields or breaks. Our DFT code, VASP or ABINIT gives the forces and stresses, and our own scripts fit the constants to them. Outside our DFT code they also relax the atoms, and they correct VASP's stress for its cutoff."}, "notes": ["VASP strained the relaxed crystal, in LAK."], "caution": "Some of these results are doubtful; see the notes after them.", "values": {"bulk_modulus_in_GPa": null, "shear_modulus_in_GPa": null, "Young's_modulus_in_GPa": null}, "structure": {"origin_choice": 2, "cell": {"a": 7.289}, "sites": [["Zr", "8a", 0.125, 0.125, 0.125], ["Fe", "16d", 0.5, 0.5, 0.5]], "relaxed_in": "LAK", "starting_structure": "a measured one from the Crystallography Open Database"}, "notes_on_the_results": {"notes": ["Stiffness: no reliable result. A strained cell lies 1.8 meV per atom higher than it would if its stress were linear in the strain, so the stresses give no reliable elastic constants. That can happen where a strain lets an open shell's orbitals or spins settle into another state, or where the crystal is near an instability.", "A linear fit to the stresses all the same gives, in GPa, C₁₁ = 214, C₁₂ = 68.9, C₄₄ = 86.4 (atoms relaxed under strains of about 2%). Hill's mean of those gives a bulk modulus of 117 GPa and a shear modulus of 80.6 GPa. These numbers may be far off, and don't count as results."]}, "run_times": {"this_calculation": ["The learned potential PET-OMat, finite-difference Hessian to precondition DFT's relaxation, 3 runs (6 atoms): 1 to 13 s each on 4 vCPUs (Intel Xeon), summing to 25 s.", "VASP, LAK relaxation in a fixed cell for the elastic constants, 2 runs (6 atoms, 13×13×13 k-mesh, spin-polarised): 30 min (3 steps) and 38 min (5 steps) on 32 vCPUs (Intel Xeon).", "VASP, LAK relaxation in a fixed cell for the elastic constants (6 atoms, 13×13×13 k-mesh, spin-polarised, 1 step): 6.9 min on 16 vCPUs (AMD EPYC).", "Together these used 38 vCPU-hours."]}}